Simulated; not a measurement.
{"formula": "Hf2ZrPt4Sb4", "space_group": "I-42m", "property": "point defect", "of": {"defect": "Sn on Sb's site", "site": ["Sb", "4e", 0, 0, 0.2662]}, "method": {"name": "HSE06 supercell at one k-point, with the atoms held where r²SCAN left them after a search in PBEsol, and corrected for its size", "program": "VASP 6.6.1, with our DFT code for the band gap and the permittivities, and pydefect 0.10.1 for the correction"}, "notes": ["Charges from +1 to −1 were calculated, in a supercell of 55 atoms whose images lie 11.8 Å apart. There, at one mean-value k-point, away from Γ, VASP relaxed nine defect structures with PBEsol, and then, with r²SCAN, the best at each charge that the defect held. A relaxation stops, often at its first step in the second functional, once it is predicted to gain under 4 meV more in the first or 8 meV in the second, and that gain is counted. One that runs out of steps may have up to 50 meV left. The size correction (after Kumagai and Oba) uses a static permittivity of 17.8 to 18.4 by axis. Of two sites it is on the one that is lowest at a charge of −1, by 0.20 eV in PBEsol. Its other charges were started only there, and on another site its levels may differ.", "Only the nearest neighbours are listed, so longer bonds may be left out.", "The remaining notes are on the crystal's structure and ground state.", "The gap in r²SCAN is typically 20 to 30% too narrow, by our tests.", "With spin–orbit coupling a gap in r²SCAN is usually too narrow, so it needn't be nearer the real one than the gap without."], "caution": "Some of these results are doubtful; see the notes after them.", "structure": {"cell": {"a": 6.371, "c": 12.482}, "sites": [["Hf", "4d", 0, 0.5, 0.25], ["Zr", "2a", 0, 0, 0], ["Pt", "8i", 0.2358, 0.2358, 0.1321], ["Sb", "4c", 0, 0.5, 0], ["Sb", "4e", 0, 0, 0.2662]], "relaxed_in": "r²SCAN", "starting_structure": "a calculated one from the Open Quantum Materials Database"}, "values": {"host_band_gap_eV": 1.47, "stable_charges": [0, -1], "transition_levels": [{"charges": "0/-1", "above_valence_band_eV": null, "below_conduction_band_eV": null}]}, "ground_state": {"method": "r²SCAN", "program": "our DFT code", "energy_above_hull_meV_per_atom": 0, "magnetic_order": "none"}, "notes_on_the_results": {"notes": ["VASP then ran HSE06 on three of the defect's structures and on the perfect cell, with the atoms held. Those are the states that were stable in r²SCAN or might become so, and the hybrid hasn't tested any other charge. The valence-band top is the perfect cell's highest level, moved by r²SCAN's step from its k-point to the true top, and the gap of 1.5 eV is HSE06's by our DFT code. These values leave out spin–orbit coupling, which narrows the ground state's gap by 0.15 eV.", "A carrier is widely spread in the hybrid. In so small a cell its exchange with itself and the size correction then make its level too deep, so that isn't settled. In our tests such acceptors came out 0.15 to 0.35 eV deeper than measured.", "As the Fermi level rises through the gap, the defect's charge goes from 0 to −1. (0/−1) isn't settled, and came out 0.07 eV above the valence-band top and 1.40 eV below the conduction-band bottom. No positive state was found to be stable in the gap (though the crossing (+1/0) lies only 0.12 eV inside the valence band).", "Counting from the valence-band top, the study from r²SCAN's energies, in the same gap, has (0/−1) shallow, about 0.02 eV from the valence-band top by a hydrogen-like model.", "At a charge of −1, it has 4 Pt at 2.70 to 2.74 Å and 4 Hf at 3.17 Å, where Sb had 4 Pt at 2.70 Å and 4 Hf at 3.19 Å. At a charge of 0, with one unpaired electron and 45% of the atoms' spin on one Sn, three Zr, two Hf and two Pt, it has 4 Pt at 2.70 to 2.74 Å and 4 Hf at 3.18 Å, where Sb had 4 Pt at 2.70 Å and 4 Hf at 3.19 Å.", "At a charge of 0 a carrier has a wide orbital, which in so small a cell gains up to 0.10 eV too much by exchange with itself, so it may be bound that much less."], "on_the_method": {"known_error": "Only two deep acceptors' levels were checked, which were 0.06 and 0.13 eV deeper than measured."}}, "run_times": {"this_property": ["Our DFT code, r²SCAN single point (11 atoms, 36 k-points): 18 s on 4 vCPUs (Intel Xeon).", "Our DFT code, HSE06 single point with band energies (11 atoms, 75 k-points, bands at 5 k-points): 4.5 min on 16 vCPUs (Intel Xeon).", "Our DFT code, r²SCAN single point with band energies (11 atoms, 75 k-points, bands at 4 k-points): 11 s on 4 vCPUs (Intel Xeon).", "Our DFT code, r²SCAN DFPT Γ-point phonons, permittivity and Born charges with their ground state (11 atoms, 75 k-points, further k-points of its own for the field's response): 86 s on 16 vCPUs (AMD EPYC).", "pydefect, finite-size charge corrections, 11 runs: 1 to 3 s each on 4 vCPUs (AMD EPYC), summing to 23 s.", "Its runs, timed or not, include those on the perfect crystal, and the semilocal search for the defect's structures."]}}